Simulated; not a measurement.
{"formula": "Sc6Ga2C", "space_group": "Fm-3m", "property": "a calculation that gave no result", "of": {"calculation": "magnetocrystalline anisotropy", "settings": {"functional": "r2SCAN", "self-consistent": false}}, "method": {"name": "magnetocrystalline anisotropy, for the crystal as relaxed in r²SCAN", "program": "dft"}, "caution": "The crystal's structure or ground state is in some doubt; see the notes after the results.", "structure": {"cell": {"a": 8.867}, "sites": [["Sc", "24e", 0.247, 0, 0], ["Ga", "8c", 0.25, 0.25, 0.25], ["C", "4a", 0, 0, 0]], "relaxed_in": "r²SCAN", "starting_structure": "a calculated one from the Alexandria database"}, "ground_state": {"method": "r²SCAN", "program": "dft", "energy_above_hull_meV_per_atom": 33, "magnetic_order": "ferromagnetic", "kind_of_order_is_decided_in_this_method": false}, "notes_on_the_results": {"notes": ["No orbital moments are given, since the spins' response to spin–orbit coupling could not be solved. By its cubic symmetry the crystal has no anisotropy of second order.", "The remaining notes are on the crystal's structure and ground state.", "The magnetic order is undecided, since the lowest states are too close to rank with confidence. DFT often gives a metal weak moments that the real one lacks, so this one's may not be real."]}, "run_times": {"this_calculation": ["r²SCAN single point with force-theorem magnetic anisotropy, stopped by an error (9 atoms, 6×6×6 k-mesh, spin-polarised): 17 s on 16 vCPUs (AMD EPYC)."]}}